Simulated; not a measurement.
{"formula": "Zn2MnPd2O8", "space_group": "C2/m", "property": "band gap", "method": {"name": "HSE06, without phonons or spin–orbit coupling", "program": "dft", "known_error": "In our tests on 44 magnetic insulators of 3d metals, HSE06 missed the measured gap, mostly an edge of absorption, by 0.7 eV on average, and was usually too wide."}, "notes": ["Whether the gap is direct is judged in the zone of the magnetic cell, which is twice as large as the crystal's primitive cell and folds its bands.", "Excitations within a partly filled d shell can absorb light far below this gap.", "The remaining notes are on the crystal's structure and ground state.", "r²SCAN can choose the wrong magnetic order, or give one to a crystal that really has none."], "structure": {"cell": {"a": 9.649, "b": 5.927, "c": 5.028, "beta": 100.17}, "sites": [["Zn", "4i", 0.2981, 0, 0.9238], ["Mn", "2a", 0, 0, 0], ["Pd", "4h", 0, 0.2504, 0.5], ["O", "4i", 0.105, 0, 0.3533], ["O", "4i", 0.3886, 0, 0.6099], ["O", "8j", 0.1176, 0.2223, 0.8734]], "relaxed_in": "r²SCAN", "starting_structure": "a calculated one, made by putting other elements into a structure from the Materials Project or the Crystallography Open Database and relaxing it with the learned potential PET-OMat"}, "values": {"band_gap_eV": 2.62, "gap_type": "indirect", "least_direct_gap_eV": 2.8}, "ground_state": {"method": "r²SCAN", "program": "dft", "energy_above_hull_meV_per_atom": 39, "band_gap_eV": 1.31, "magnetic_order": "antiferromagnetic"}, "run_times": {"this_property": ["HSE06 single point with band energies (26 atoms, 24 k-points, bands at 7 k-points, spin-polarised): 64 s on 16 vCPUs (AMD EPYC)."]}}